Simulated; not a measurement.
{"formula": "Sr8RhAgAu2", "space_group": "P2/m", "property": "orbital make-up of the electronic states", "method": {"name": "r²SCAN, with Löwdin's projections of the states", "program": "our DFT code", "known_error": "In our tests on 61 crystals, our DFT code and VASP agreed within 0.05 eV on a centre and 1 point on a share nine times in ten, but another choice of orbitals often changes a share by 10 to 60% of itself, and typically moves a centre by 0.1 eV, or by 0.3 for an early metal's d and 0.7 for a metal's p."}, "notes": ["Our DFT code projects the states on free atoms' orbitals, made orthogonal by Löwdin's method, and our own script averages over energy, so counts and shares are approximate.", "A shell's centre is the mean energy of the middle 80% of its filled states, over all its element's atoms, and its marks are the means around their 10% and 90% points. Its count includes its share of the bonds, so a formally empty shell has one too.", "Energies are from the Fermi level, and states are counted down to −12 eV. A shell may have gaps between its marks, so its centre is a mean and needn't be a level. Weight in a distant band can pull a mark far out, and the centre too.", "Densities of states are of both spins, and are converged to about 5%, except beside narrow peaks and in dips. Those at the Fermi level are averaged over about 0.1 eV, so beside a steep edge they take in its tail.", "The rest of the states lies in shells that aren't named, such as most elements' outer s, or in no orbital, as between the atoms. Most metals' empty p shells aren't projected on, so their neighbours' counts and shares take in part of that weight.", "The empty d shell of Sr is projected on for the shares, and not for the counts.", "The d shell of Sr is wide enough to take in part of the neighbours' states, so its weight at the Fermi level can be too high.", "These states are calculated without spin–orbit coupling, which would split Au 5d."], "structure": {"cell": {"a": 7.25, "b": 9.078, "c": 7.433, "beta": 90.44}, "sites": [["Sr", "2m", 0.2523, 0, 0.6861], ["Sr", "2n", 0.2723, 0.5, 0.6663], ["Sr", "4o", 0.228, 0.232, 0.1699], ["Rh", "1a", 0, 0, 0], ["Ag", "1b", 0, 0.5, 0], ["Au", "2l", 0.5, 0.2432, 0.5]], "relaxed_in": "r²SCAN", "starting_structure": "a calculated one from the Alexandria database"}, "values": {"filled_shells": {"Rh 4d": {"electrons_per_atom": 9.2, "centre_eV": -1.62, "lower_mark_eV": -1.7, "upper_mark_eV": -1.4}, "Ag 4d": {"electrons_per_atom": 9.9, "centre_eV": -5.2, "lower_mark_eV": -5.3, "upper_mark_eV": -5.1}, "Au 5d": {"electrons_per_atom": 9.9, "centre_eV": -4.83, "lower_mark_eV": -4.9, "upper_mark_eV": -4.7}}, "states_at_the_fermi_level_per_eV_per_atom": 0.59, "mean_states_per_eV_per_atom_in_ranges_from_the_fermi_level": {"−1.5 to 0 eV": 0.6, "−0.3 to 0 eV": 0.55, "0 to 0.3 eV": 0.52, "0 to 1.5 eV": 0.94}, "shares_at_the_fermi_level_percent": {"Sr 4d": 58, "Rh 4d": 2, "Au 5d": 1, "the rest": 39}, "states_at_the_fermi_level_per_eV_per_atom_of_its_element": {"Sr 4d": 0.52, "Rh 4d": 0.14, "Ag 4d": 0.011, "Au 5d": 0.02}}, "ground_state": {"method": "r²SCAN", "program": "our DFT code", "energy_above_hull_meV_per_atom": 24, "magnetic_order": "none"}, "notes_on_the_results": {"notes": ["Within 1.5 eV of the Fermi level the density of states, per eV and atom and averaged over about 0.1 eV, is highest (1.74) at the lower end of that range. Within 1.5 eV of the Fermi level it is lowest (0.31) at −0.35 eV."]}, "run_times": {"this_property": ["Our DFT code, r²SCAN single point with density of states, 2 runs (12 atoms, 100 k-points, 648-point k-mesh for the density of states): 62 to 75 s each on 16 vCPUs (AMD EPYC).", "Of these, the runs added for the analysis of the shells (methods run: r²SCAN) used 20 vCPU-minutes.", "Of these, the runs added for the analysis of the Fermi level (methods run: r²SCAN) used 17 vCPU-minutes.", "A calculation may also rest on runs that weren't added for it."]}}